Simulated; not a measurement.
{"formula": "LaMnNi4H7", "space_group": "F-43m", "property": "band gap", "method": {"name": "HSE06, without phonons or spin–orbit coupling", "program": "The DFT code, with its own PAW data", "known_error": "In our tests on 44 magnetic insulators of 3d metals, HSE06 missed the measured gap, mostly an edge of absorption, by 0.7 eV on average, and was usually too wide."}, "notes": ["HSE06 can hold up moments and open a false gap in a compound that is really a metal, as many with one d electron or a mixed valence are.", "The remaining notes are on the crystal's structure and ground state.", "r²SCAN can give a metal moments that are too large, or that the real one lacks, and can choose the wrong order."], "structure": {"cell": {"a": 7.607}, "sites": [["La", "4a", 0, 0, 0], ["Mn", "4c", 0.25, 0.25, 0.25], ["Ni", "16e", 0.6238, 0.6238, 0.6238], ["H", "4b", 0.5, 0.5, 0.5], ["H", "24g", -0.0021, 0.25, 0.25]], "relaxed_in": "r²SCAN", "starting_structure": "a calculated one, made by putting other elements into a structure from the Materials Project or the Crystallography Open Database and relaxing it with the learned potential PET-OMat"}, "values": {"band_gap_eV": 0.46, "gap_type": "between opposite spins", "least_direct_gap_eV": null}, "ground_state": {"method": "r²SCAN", "program": "dft", "energy_above_hull_meV_per_atom": 123, "band_gap_eV": 0.0, "magnetic_order": "ferrimagnetic"}, "notes_on_the_results": {"notes": ["The valence top is in the majority spin, and the conduction bottom in the other.", "By itself the majority spin has a gap of 0.78 eV, and the minority spin one of 1.08.", "The band edges were sought over the whole zone, but the least direct gap wasn't.", "HSE06's state is the lowest that the DFT code found in a search among other orbitals, spin states and valences, in the ground state's cell and magnetic order.", "It lies 11 meV per atom below the state that HSE06 reaches without a search, which has no gap.", "Its electrons have less symmetry than the structure, which wasn't relaxed in that state.", "A distortion would probably widen the gap.", "The search can miss a lower state, and doesn't try orders of the charges or orbitals that need a larger cell.", "The gap is from a k-mesh of 125 points, and changes by under 1% on one of 343."]}, "run_times": {"this_property": ["HSE06 single point (13 atoms, 5×5×5 k-mesh, spin-polarised): 48 s on 16 vCPUs (Intel Xeon).", "HSE06 search for a lower state of the electrons (13 atoms, 5×5×5 k-mesh, spin-polarised): 16 min on 16 vCPUs (Intel Xeon).", "HSE06 single point with a search for the band edges (13 atoms, 5×5×5 k-mesh, spin-polarised): 1.7 min on 16 vCPUs (Intel Xeon).", "HSE06 single point with a search for the band edges, on a denser k-mesh (13 atoms, 7×7×7 k-mesh, spin-polarised): 4.0 min on 16 vCPUs (Intel Xeon).", "Together these used 5.9 vCPU-hours."]}}